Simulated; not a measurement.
{"formula": "MgNiRh2", "space_group": "I-4m2", "property": "orbital make-up of the electronic states", "method": {"name": "r²SCAN, with Löwdin's projections of the states", "program": "our DFT code", "known_error": "In our tests on 61 crystals, our DFT code and VASP agreed within 0.05 eV on a centre and 1 point on a share nine times in ten, but another choice of orbitals often changes a share by 10 to 60% of itself, and typically moves a centre by 0.1 eV, or by 0.3 for an early metal's d and 0.7 for a metal's p."}, "notes": ["Our DFT code projects the states on free atoms' orbitals, made orthogonal by Löwdin's method, and our own script averages over energy, so counts and shares are approximate.", "A shell's centre is the mean energy of the middle 80% of its filled states, over all its element's atoms, and its marks are the means around their 10% and 90% points. Its count includes its share of the bonds, so a formally empty shell has one too.", "Energies are from the Fermi level, and states are counted down to −12 eV. A shell may have gaps between its marks, so its centre is a mean and needn't be a level. Weight in a distant band can pull a mark far out, and the centre too.", "Densities of states are of both spins, and are converged to about 5%, except beside narrow peaks and in dips. Those at the Fermi level are averaged over about 0.1 eV, so beside a steep edge they take in its tail.", "The rest of the states lies in shells that aren't named, such as most elements' outer s, or in no orbital, as between the atoms. Most metals' empty p shells aren't projected on, so their neighbours' counts and shares take in part of that weight."], "structure": {"cell": {"a": 3.744, "c": 7.639}, "sites": [["Mg", "2a", 0, 0, 0], ["Ni", "2c", 0, 0.5, 0.25], ["Rh", "2b", 0, 0, 0.5], ["Rh", "2d", 0, 0.5, 0.75]], "relaxed_in": "r²SCAN", "starting_structure": "a calculated one from the Alexandria database"}, "values": {"filled_shells": {"Ni 3d": {"electrons_per_atom": 8.9, "centre_eV": -1.77, "lower_mark_eV": -3.6, "upper_mark_eV": -0.7}, "Rh 4d": {"electrons_per_atom": 8.5, "centre_eV": -2.79, "lower_mark_eV": -4.6, "upper_mark_eV": -0.7}}, "states_at_the_fermi_level_per_eV_per_atom": 0.91, "mean_states_per_eV_per_atom_in_ranges_from_the_fermi_level": {"−1.5 to 0 eV": 1.46, "−0.3 to 0 eV": 0.63, "0 to 0.3 eV": 1.51, "0 to 1.5 eV": 0.64}, "shares_at_the_fermi_level_percent": {"Rh 4d": 64, "Ni 3d": 27, "the rest": 8}, "states_at_the_fermi_level_per_eV_per_atom_of_its_element": {"Ni 3d": 0.99, "Rh 4d": 1.17}}, "ground_state": {"method": "r²SCAN", "program": "our DFT code", "energy_above_hull_meV_per_atom": 105, "magnetic_order": "none"}, "notes_on_the_results": {"notes": ["Within 1.5 eV of the Fermi level the density of states, per eV and atom and averaged over about 0.1 eV, is highest (2.28) at −1.05 eV. It stays above half of that from −2.88 to −0.58 eV, which reaches beyond those 1.5 eV. Within 1.5 eV of the Fermi level it is lowest (0.26) at the upper end of that range.", "The remaining notes are on the crystal's structure and ground state.", "Another structure of this formula, one built by analogy with a form of MgFeRh₂, in space group Fm-3m, lies 25 meV per atom below the crystal."]}, "run_times": {"this_property": ["Our DFT code, r²SCAN single point with density of states (4 atoms, 11×11×11 k-mesh, 20×20×20 k-mesh for the density of states): 2.3 min on 4 vCPUs (Intel Xeon)."]}}